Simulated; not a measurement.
{"formula": "SbSe2", "space_group": "C2/m", "property": "surface energy and band edges", "of": {"face": "(0 1 0)", "termination": "SbSe2, with SbSe2 at 2.03 Å beneath it as cut"}, "method": {"name": "r²SCAN+rVV10 on a slab, with HSE06 for the band edges that are marked so", "program": "dft", "known_error": "In our tests on ten faces, ionisation energies were on average 0.4 eV off in HSE06 and 0.8 in r²SCAN, and up to 1.1 and 1.7 too low (MgO), and seven faces' affinities 0.3 and 0.4 eV off on average, and up to 0.9 and 1.2; the surface energy is untested."}, "notes": ["Layers, chains or molecules can stay where the learned potential left them, with forces under the limit, so the outer atoms' moves are unsure.", "The cut breaks 9.9 Sb–Se (2.87 to 2.91 Å) bonds per nm², for the two new faces together.", "The slab is bare and stoichiometric. A learned potential (PET-OMat) chose its cut and starting positions, from which r²SCAN+rVV10 relaxed it, with its middle held. A reconstruction may have been missed.", "The values leave out spin–orbit coupling.", "The remaining notes are on the crystal's structure and ground state.", "Without spin–orbit coupling, a narrow gap in r²SCAN+rVV10 of a compound of Sb, Te, Hg or Tl can be too wide as well as too narrow."], "caution": "Some of these results are doubtful; see the notes after them.", "structure": {"cell": {"a": 16.319, "b": 4.06, "c": 12.188, "beta": 125.35}, "sites": [["Sb", "4i", 0.1191, 0, 0.4163], ["Sb", "4i", 0.1879, 0, 0.076], ["Se", "4i", 0.1635, 0, 0.8455], ["Se", "4i", 0.2913, 0, 0.6509], ["Se", "4i", 0.4119, 0, 0.4441], ["Se", "4i", 0.4672, 0, 0.0652]], "relaxed_in": "r²SCAN+rVV10", "starting_structure": "a calculated one from the Alexandria database", "slab": {"atoms": 108, "thickness_A": 18.3, "surface_cell": {"a": 12.19, "b": 13.59, "gamma": 78.3}}}, "values": {"surface_energy_J_per_m2": 0.41, "ionisation_energy_eV": 5.2, "electron_affinity_eV": 4.31, "ionisation_energy_hse06_eV": 5.35, "electron_affinity_hse06_eV": 4.16, "gap_at_face_eV": 0.89, "tensile_surface_stress_averaged_over_directions_N_per_m": 0.0, "outer_atoms_move_out_from_slab_middle_A": {"Sb": -0.27, "Se": {"least": 0.0, "greatest": 0.11}}}, "ground_state": {"method": "r²SCAN+rVV10", "program": "dft", "energy_above_hull_meV_per_atom": 0, "magnetic_order": "none"}, "notes_on_the_results": {"notes": ["The surface energy isn't converged with thickness: a thinner slab gives 0.35 J/m².", "The surface stress isn't converged with thickness: a thinner slab gives 0.2 N/m.", "The remaining notes are on the crystal's structure and ground state.", "Learned potentials relaxed some other structures of this formula and put them higher, and DFT didn't calculate them, so one may still be lower."]}, "run_times": {"this_property": ["The learned potential PET-OMat, first guess at the structure, which DFT may not use (12 atoms): 7 s on 4 vCPUs (AMD EPYC).", "The learned potential PET-OMat, screening and relaxations of candidate slabs, 3 runs (at most 128 atoms): from 64 s (1 face) to 6.2 min (17 faces) on 16 vCPUs (AMD EPYC), summing to 8.7 min.", "r²SCAN+rVV10 single point, 7 runs (cell with vacuum): from 12 s (72 atoms, 1 k-point) to 60 s (108 atoms, 4 k-points) on 16 vCPUs, summing to 4.0 min.", "r²SCAN+rVV10 single point, 2 runs: 13 s (12 atoms, 32 k-points) and 28 s (24 atoms, 6 k-points, cell with vacuum) on 4 vCPUs.", "r²SCAN+rVV10 single point, 3 runs: from 9 s (12 atoms, 45 k-points) to 33 s (24 atoms, 15 k-points, cell with vacuum) on 4 vCPUs (AMD EPYC), summing to 51 s.", "r²SCAN+rVV10 single point (72 atoms, 4 k-points, cell with vacuum): 4 s on one H100 GPU.", "r²SCAN+rVV10 relaxation in a fixed cell (24 atoms, 8 k-points, cell with vacuum, 7 steps): 82 s on 4 vCPUs (Intel Xeon 6975P-C).", "r²SCAN+rVV10 relaxation in a fixed cell (72 atoms, 4 k-points, cell with vacuum, 7 steps): 6 s on one H100 GPU.", "r²SCAN+rVV10 relaxation in a fixed cell, 4 runs (cell with vacuum): from 34 s (36 atoms, 8 k-points, 5 steps) to 1.9 min (108 atoms, 4 k-points, 8 steps) on 16 vCPUs (AMD EPYC), summing to 4.4 min.", "r²SCAN+rVV10 single point with band energies, 3 runs (cell with vacuum): from 56 s (36 atoms, 15 k-points, bands at 35 k-points) to 4.1 min (108 atoms, 4 k-points, bands at 14 k-points) on 16 vCPUs (AMD EPYC), summing to 6.8 min.", "r²SCAN+rVV10 single point with band energies, 2 runs (12 atoms, bands at 1 k-point): 14 s (24 k-points) and 18 s (54 k-points) on 4 vCPUs (Intel Xeon).", "HSE06 single point with band energies (12 atoms, 54 k-points, bands at 8 k-points): 48 s on 16 vCPUs (AMD EPYC).", "HSE06 single point, 3 runs (cell with vacuum): from 38 s (24 atoms, 6 k-points) to 2.3 min (48 atoms, 4 k-points) on 16 vCPUs (AMD EPYC), summing to 3.9 min.", "Together these used 7.9 vCPU-hours and 10 s of an H100.", "These runs were for 3 cuts of its faces together."]}}